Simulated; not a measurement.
{"formula": "Sr2AgBr5", "space_group": "C2/c", "property": "spin–orbit splittings at the band edges", "method": {"name": "r²SCAN with spin–orbit coupling", "program": "dft", "known_error": "In our tests on 11 semiconductors with no atom heavier than tellurium, r²SCAN's split-off energies were typically 5% under the measured ones (in Carrier and Wei, arXiv:cond-mat/0403409), while its gaps are usually too narrow, and its spin splittings have had only one test against measurement (Sakano et al., arXiv:1205.3005)."}, "notes": ["The bands, and so the gap, were made self-consistent with spin–orbit coupling, with no atom moved.", "The crystal has an inversion, which with time reversal keeps every level twofold, so no band's spins are split.", "Coordinates of k are in the reciprocal axes of the conventional cell.", "The remaining notes are on the crystal's structure and ground state.", "r²SCAN+rVV10 puts Cu's and Ag's filled d levels too high, so such a compound's gap is typically 1 to 2 eV too narrow, and can close."], "values": {"r²SCAN_gap_without_the_coupling_eV": 2.85, "r²SCAN_gap_with_the_coupling_eV": 2.84, "valence_top_at": "zone-boundary point k = (1, 0, 0)", "conduction_bottom_at": "Γ", "valence_spin_splitting_meV": 0, "valence_spin_splitting_coefficient_α_eV_Å": 0, "conduction_spin_splitting_meV": 0, "conduction_spin_splitting_coefficient_α_eV_Å": 0}, "structure": {"cell": {"a": 16.637, "b": 7.109, "c": 7.974, "beta": 96.53}, "sites": [["Ag", "4c", 0.25, 0.25, 0], ["Sr", "8f", 0.1042, 0.2235, 0.5752], ["Br", "4e", 0, 0.0731, 0.25], ["Br", "8f", 0.0874, 0.379, 0.9265], ["Br", "8f", 0.2195, 0.0831, 0.3161]], "relaxed_in": "r²SCAN+rVV10", "starting_structure": "a guess, made by putting other elements into another crystal's structure, and relaxing or resizing it with learned potentials"}, "ground_state": {"method": "r²SCAN+rVV10", "program": "dft", "energy_above_hull_meV_per_atom": 0, "magnetic_order": "none"}, "notes_on_the_results": {"notes": ["Without the coupling, neither edge is a threefold level that lies clear of the other bands, so no split-off energy is given."]}, "run_times": {"this_property": ["r²SCAN single point (16 atoms, 30 k-points): 9 s on 4 vCPUs (Intel Xeon).", "r²SCAN single point (16 atoms, 100 k-points): 10 s on 16 vCPUs (Intel Xeon).", "r²SCAN single point with band energies (16 atoms, 30 k-points, bands at 64 k-points): 18 s on 16 vCPUs (Intel Xeon).", "r²SCAN single point with band energies (16 atoms, 30 k-points, bands at 10 k-points): 38 s on 4 vCPUs (Intel Xeon).", "r²SCAN+SOC single point with band energies (16 atoms, 30 k-points, with a search for the band edges over many further k-points): 30 s on 16 vCPUs (Intel Xeon).", "Together these used 19 vCPU-minutes."]}}